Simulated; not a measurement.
{"formula": "EuSi6", "space_group": "Cmcm", "property": "orbital make-up of the electronic states", "method": {"name": "r²SCAN, with Löwdin's projections of the states", "program": "our DFT code", "known_error": "In our tests on 61 crystals, our DFT code and VASP agreed within 0.05 eV on a centre and 1 point on a share nine times in ten, but another choice of orbitals often changes a share by 10 to 60% of itself, and typically moves a centre by 0.1 eV, or by 0.3 for an early metal's d and 0.7 for a metal's p."}, "notes": ["Our DFT code projects the states on free atoms' orbitals, made orthogonal by Löwdin's method, and our own script averages over energy, so counts and shares are approximate.", "A shell's centre is the mean energy of the middle 80% of its filled states, over all its element's atoms, and its marks are the means around their 10% and 90% points. Its count includes its share of the bonds, so a formally empty shell has one too.", "Energies are from the Fermi level, and states are counted down to −12 eV, or −17 for Eu 5d and Si 3p. A shell may have gaps between its marks, so its centre is a mean and needn't be a level. Weight in a distant band can pull a mark far out, and the centre too.", "Densities of states are of both spins, and are converged to about 5%, except beside narrow peaks and in dips. Those at the Fermi level are averaged over about 0.1 eV, so beside a steep edge they take in its tail.", "The rest of the states lies in shells that aren't named, such as most elements' outer s, or in no orbital, as between the atoms. Most metals' empty p shells aren't projected on, so their neighbours' counts and shares take in part of that weight.", "The d shell of Eu is wide enough to take in part of the neighbours' states, so its weight in the filled states and at the Fermi level can be too high.", "These states are calculated without spin–orbit coupling, which would split Eu 4f.", "The remaining notes are on the crystal's structure and ground state.", "r²SCAN puts Eu's filled 4f levels too high, which narrows the gap of a compound of divalent Eu or closes it, and its volume can be 5% too small.", "r²SCAN can choose the wrong magnetic order in a metal."], "caution": "The crystal's structure or ground state is in some doubt; see the notes after the results.", "values": {"filled_shells": {"Eu 5d": {"electrons_per_atom": 1.6, "centre_eV": -4.84, "lower_mark_eV": -10.9, "upper_mark_eV": -0.7}, "Eu 4f": {"electrons_per_atom": 6.9, "centre_eV": -0.73, "lower_mark_eV": -0.9, "upper_mark_eV": -0.6}, "Si 3p": {"electrons_per_atom": 2.8, "centre_eV": -4.53, "lower_mark_eV": -9.5, "upper_mark_eV": -1.7}}, "states_at_the_fermi_level_per_eV_per_atom": 0.3, "mean_states_per_eV_per_atom_in_ranges_from_the_fermi_level": {"−1.5 to 0 eV": 0.82, "−0.3 to 0 eV": 0.27, "0 to 0.3 eV": 0.36, "0 to 1.5 eV": 0.5}, "shares_at_the_fermi_level_percent": {"Si 3p": 48, "Eu 5d": 19, "Eu 4f": 8, "the rest": 25}, "states_at_the_fermi_level_per_eV_per_atom_of_its_element": {"Eu 5d": 0.4, "Eu 4f": 0.17, "Si 3p": 0.17}}, "structure": {"cell": {"a": 4.424, "b": 10.255, "c": 11.62}, "sites": [["Eu", "4c", 0, 0.2225, 0.25], ["Si", "8f", 0, 0.0593, 0.6485], ["Si", "8f", 0, 0.2536, 0.5389], ["Si", "8f", 0, 0.4772, 0.6016]], "relaxed_in": "r²SCAN", "starting_structure": "a calculated one from the Materials Project"}, "ground_state": {"method": "r²SCAN", "program": "our DFT code", "energy_above_hull_meV_per_atom": 146, "magnetic_order": "ferromagnetic", "kind_of_order_is_decided_in_this_method": false}, "notes_on_the_results": {"notes": ["Within 1.5 eV of the Fermi level the density of states, per eV and atom and averaged over about 0.1 eV, is highest (4.06) at −0.75 eV. It stays above half of that from −0.83 to −0.63 eV. Within 1.5 eV of the Fermi level it is lowest (0.17) at −1.20 eV.", "The remaining notes are on the crystal's structure and ground state.", "The magnetic order is undecided, since the lowest states are too close to rank with confidence."]}, "run_times": {"this_property": ["Our DFT code, r²SCAN single point with density of states (14 atoms, 243 k-points, 1,536-point k-mesh for the density of states, spin-polarised): 71 s on 16 vCPUs (AMD EPYC)."]}}